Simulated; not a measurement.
{"formula": "Hf2(CN2)N2", "space_group": "P-3m1", "property": "electronic permittivity and Born charges", "method": {"name": "HSE06 perturbation theory, with the ions held, on the structure from r²SCAN", "program": "dft", "known_error": "In our tests of HSE06 on 19 crystals without moments, the electronic permittivity was typically 2% from the measured one, and at worst 35% too low."}, "notes": ["The indices and the reflectance, at normal incidence, hold well below the gap and above the vibrations, and the polarisability is by Clausius and Mossotti's relation. A single permittivity is a mean over directions, and the single index and the reflectance follow from the mean electronic permittivity. The principal indices are listed lowest first, and the birefringence is their spread.", "Tensors have x along a and y in the plane of a and b, and a Born tensor is that of the atom at its site's listed position, with a row for each direction of the field. An element's sites are numbered in the structure's order.", "The structure's stability wasn't tested in HSE06.", "The values leave out spin–orbit coupling.", "The remaining notes are on the crystal's structure and ground state.", "The gap in r²SCAN is typically 20 to 30% too narrow, by our tests."], "values": {"electronic_permittivity": 5.6, "refractive_index": 2.37, "principal_refractive_indices": [2.251, 2.251, 2.584], "birefringence": 0.333, "reflectance_below_the_gap": 0.165, "electronic_polarisability_Å3_per_formula_unit": 12.4, "electronic_permittivity_tensor": [[5.07, 0, 0], [0, 5.07, 0], [0, 0, 6.68]], "born_charges_e": [{"site": "Hf", "mean": 4.87, "tensor": [[4.93, 0, 0], [0, 4.93, 0], [0, 0, 4.75]]}, {"site": "C", "mean": 2.19, "tensor": [[-0.15, 0, 0], [0, -0.15, 0], [0, 0, 6.86]]}, {"site": "N1", "mean": -2.58, "tensor": [[-1.29, 0, 0], [0, -1.29, 0], [0, 0, -5.17]]}, {"site": "N2", "mean": -3.38, "tensor": [[-3.56, 0, 0], [0, -3.56, 0], [0, 0, -3.02]]}]}, "structure": {"cell": {"a": 3.515, "c": 8.041}, "sites": [["Hf", "2d", "1/3", "2/3", 0.3358], ["C", "1a", 0, 0, 0], ["N", "2c", 0, 0, 0.1524], ["N", "2d", "1/3", "2/3", 0.6057]], "relaxed_in": "r²SCAN", "starting_structure": "a calculated one, made by putting other elements into a structure from the Materials Project or the Crystallography Open Database and relaxing it with the learned potential PET-OMat"}, "ground_state": {"method": "r²SCAN", "program": "dft", "energy_above_hull_meV_per_atom": 0, "magnetic_order": "none"}, "run_times": {"this_property": ["HSE06 single point (7 atoms, 36 k-points): 12 s on 16 vCPUs (Intel Xeon).", "HSE06 DFPT permittivity and Born charges with their ground state (7 atoms, 36 k-points): 46 s on 16 vCPUs (AMD EPYC).", "HSE06 DFPT permittivity and Born charges with their ground state (7 atoms, 144 k-points, 192-point k-mesh for the field's response in a reduced basis, 4×4×4 k-mesh for the exact exchange in that response): 21 min on 32 vCPUs (AMD EPYC).", "Together these used 11 vCPU-hours."]}}